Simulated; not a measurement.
{"step": "RuCl2(CO)3* + H* → RuCl(CO)3* + HCl*", "face": "Ru(0001)", "about": "Part of a network of reactions for the thermal atomic layer deposition of Ru on itself. The slab was cut from the crystal at rev-vdW-DF2's lattice (a = 2.711, c = 4.276 Å), and is 6.4 Å thick, with its lowest 50% of atoms held. In rev-vdW-DF2's tests of this slab with Cl, CO and an adatom, a finer k-mesh than the energies' moved an energy of adsorption by up to 0.01 eV (0.5%), a wider cell (where the site was the same) by 0.01 eV (0.6%), and more held layers by 0.07 eV (3.3%), where the percentages are of those energies' mean size.", "method": "Plane-wave PAW DFT in our DFT code. rev-vdW-DF2 made the structures and vibrations, from starts that learned potentials proposed, and r²SCAN+rVV10, optB88-vdW and RPBE are single points on those structures. optB88-vdW is close kin to rev-vdW-DF2, so their agreement shows little, and RPBE has no dispersion, so it binds large fragments too weakly. A star marks what is adsorbed. Each fragment is alone in its cell on a clean face, where a film that grows is crowded and rough. Energies are electronic, with no zero-point energy unless they say so. The slab is Ru64, with its lowest 32 atoms held, in a cell of 1.02 nm² by 25 Å, with a dipole correction. Its k-mesh is 2×2 shifted for structures and 3×3 shifted for energies, which are extrapolated from a Gaussian smearing of 0.2 eV. Each energy had a search for lower electronic states. rev-vdW-DF2's also tested for a magnet, and the other methods have spin only where it found one. Wavenumbers are with the slab held still, so by the reduced mass the stretch of a bond to one of its atoms is too low, by up to about half where that atom is much the lighter. Reactants and products are each at their lowest found, and apart, from runs that aren't among those timed here. For a metal complex that any cycle doses, a whole silane, H2, O2, O3 and N2O, that is only among the forms in which it lands from the gas. Atoms count as bonded within 1.22 times the sum of their covalent radii plus 0.1 Å, and hollows of different stacking aren't told apart.", "search": "The learned potential PET-MAD began 36 scans and 80 guesses with the bonds half made, and refined the lowest. Another learned potential climbed from 32 copies of the lowest tops. DFT tried 3 of the lowest paths, and a lower one may exist. Moves between sites and conformers are taken to be faster than the step. One calculator jumped between all these structures, which is the likely cause of any warning on its trajectory's energy.", "known_errors": ["Against 15 barriers of small molecules on Ru, Rh, Ir and NiAl, derived from measurements (three are those of functionals that match molecular beams, one of them RPBE), the mean absolute error was 0.41 eV (46% of the mean size) in rev-vdW-DF2, 0.50 (55%) in r²SCAN+rVV10, 0.35 (39%) in optB88-vdW and 0.16 (18%) in RPBE. On average rev-vdW-DF2 put the 7 from the gas 0.56 eV (77%) too low, the 5 splittings on the surface 0.29 eV (31%) too low and the 3 recombinations 0.28 eV (22%) too high. In rev-vdW-DF2, 29 differences between them of over 0.2 eV (0.87 on average) were 58% off, and 86% had the right sign. So rev-vdW-DF2 missed our pass mark (0.2 eV and 25%, with differences under 50% off and 85% right in sign). RPBE met it. Trends between faces are barely tested. No measured case had a halogen, a precursor or a large ligand, or was on Mo or a silicide.", "In all 26 whole reactions that were checked against tabulated enthalpies (of metal halides, carbonyls and RuO₄), all four methods put the way from the gaseous precursor to the film too far uphill, by a mean 1.6 to 1.9 eV a molecule (47% to 57% of the mean size). Their spread doesn't show this error, and how it's shared among the steps is unknown.", "A random 162 steps were searched again on PET-MAD alone, about three times as hard and from another seed. In rev-vdW-DF2 its top was over 0.1 eV lower (about 14% of a typical barrier) in 24, and that much higher in 11. Only 10 of the lower ones were converged saddles that lead to the products, and those were at most 0.5 eV lower.", "As a test of the program alone, VASP made r²SCAN+rVV10 single points on the same structures for 1099 steps of smaller fragments without spin. Its barriers differed from our DFT code's by a mean 0.004 eV (0.6% of their mean size), and by at most 0.03."], "outcome": "On the lowest proposed path DFT couldn't converge this step's saddle, so the barrier is only an estimate, which may be too high or too low. The top is no stationary point: DFT relaxed it with its reacting coordinates held where PET-MAD's path was highest, and with springs on any other bond within the adsorbate that was about to part. Its distances from the slab were held too, as a first relaxation slid away from that point or was otherwise unsound. ", "reaction_energy_eV": {"rev-vdW-DF2": 1.11, "r²SCAN+rVV10": 1.15, "optB88-vdW": 1.13, "RPBE": 1.14, "range": "0.04 eV, 4% of their mean size (0.04 eV without RPBE)", "signs": "agree"}, "in_rev-vdW-DF2": {"apart": {"RuCl2(CO)3*": "Ru to 3 Ru; C to 1 Ru (×2); Cl to 2 Ru (×2)", "H*": "H to 3 Ru", "RuCl(CO)3*": "Ru to 3 Ru; C to 1 Ru (×2); C to 3 Ru; Cl to 1 Ru", "HCl*": "Cl to 1 Ru"}, "at_the_top": {"bonds_to_the_slab_Å": {"Ru1–Ru(s)": [2.61, 2.73, 2.77], "C2–Ru(s)": [2.1], "C6–Ru(s)": [2.16], "Cl8–Ru(s)": [2.48, 2.6, 2.77], "Cl9–Ru(s)": [2.66]}, "own_bonds_Å": {"Ru1–C2": 1.99, "C2–O3": 1.19, "Ru1–C4": 1.92, "C4–O5": 1.15, "Ru1–C6": 1.95, "C6–O7": 1.19, "Ru1–Cl8": 2.64, "Cl9–H10": 1.34}, "bader_charge_e": -0.79, "bader_charges_e": {"Ru1": 0.55, "C2": 0.73, "O3": -1.12, "C4": 0.91, "O5": -1.09, "C6": 0.73, "O7": -1.1, "Cl8": -0.45, "Cl9": -0.26}, "work_function_eV": {"clean": 5.3, "with_it": 5.53}, "d_band_centre_of_the_bonded_atoms_when_clean_eV": -1.46, "largest_move_of_a_slab_atom_Å": 0.12, "wavenumbers_cm-1": "30 34 47 53 61 72 80 90 105 112 127 152 181 197 207 315 345 383 406 415 424 433 448 460 496 564 1718 1755 1987 2416", "structure_Å": "Ru1 0.00 0.00 2.23; C2 1.45 1.36 2.19; O3 2.04 2.08 2.94; C4 -0.26 -0.30 4.11; O5 -0.45 -0.49 5.23; C6 -1.39 1.36 2.22; O7 -2.06 2.11 2.85; Cl8 1.64 -2.07 2.07; Cl9 -1.38 -3.82 2.69; H10 -2.07 -4.96 2.83; Ru(s) 1.42 1.07 0.11; Ru(s) -1.32 1.06 0.08; Ru(s) 0.03 -1.29 -0.04; Ru(s) 2.77 -1.32 0.00; Ru(s) 1.42 -3.65 0.01; Ru(s) -1.32 -3.67 0.03"}}, "notes_on_the_results": {"doubts": ["RuCl(CO)3* has a ligand that touches its Ru only by another atom than the usual C, which is 2.65 Å away."]}, "run_times": ["a search for a fragment's poses with the learned potential PET-MAD (73 atoms): 841 s on 16 vCPUs (AMD EPYC).", "a search for a step's saddles with the learned potential PET-MAD (74 atoms): 2,990 s on 16 vCPUs (AMD EPYC).", "rev-vdW-DF2 search for a saddle and its ends in our DFT code, with the learned potential PET-MAD choosing the steps (74 atoms): 2,262 s on 16 vCPUs (AMD EPYC).", "rev-vdW-DF2 relaxation of a slab in our DFT code (64 atoms): 29 s on 16 vCPUs (AMD EPYC).", "rev-vdW-DF2 single point on a slab in our DFT code, with a search for lower electronic states, 3 runs (64 to 74 atoms): 18 to 386 s each on 16 vCPUs (AMD EPYC).", "r²SCAN+rVV10 single point on a slab in our DFT code, with a search for lower electronic states, 2 runs (64 to 74 atoms): 115 to 237 s each on 16 vCPUs (AMD EPYC).", "optB88-vdW single point on a slab in our DFT code, with a search for lower electronic states, 2 runs (64 to 74 atoms): 35 to 85 s each on 16 vCPUs (AMD EPYC).", "RPBE single point on a slab in our DFT code, with a search for lower electronic states, 2 runs (64 to 74 atoms): 31 to 79 s each on 16 vCPUs (AMD EPYC).", "searches for saddles and their ends with a learned potential, and not DFT (74 atoms): 42 s on one shared H100.", "rev-vdW-DF2 relaxation of a held top in our DFT code, with the learned potential PET-MAD choosing the steps (74 atoms): 161 s on 16 vCPUs (AMD EPYC).", "rev-vdW-DF2 force constants of an adsorbate by finite differences in our DFT code, 2 runs (74 atoms): 588 to 702 s each on 16 vCPUs (AMD EPYC)."]}